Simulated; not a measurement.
{"series": "Core levels after a step on Si₀.₅Ge₀.₅(100)-(2×1), with one H on each dimer atom: a precursor of Si binds at Si–H and loses NMe₂ as HNMe₂", "what_changes": "the rest of the precursor", "about": "These values are gathered from the members' own records, and the series may have further members that aren't given here. A pair of members is compared in the methods that have both. The methods disagree on it if two put it in opposite orders, each by more than any stated margin, and it's otherwise too close to tell if one is within that margin. Signs are counted likewise. A percentage is null where the mean size is within the margin. Agreement between methods doesn't show that they're right.", "quantities": [{"quantity": "Si 2p3/2 binding energy from the clean face's vacuum level, in eV", "methods_and_checks": ["Plane-wave PAW DFT in VASP 6.6.1, as the difference of total energies with and without a core hole, corrected on a surface for the hole's periodic images. Each functional takes the same structure, which r²SCAN+rVV10 in our DFT code relaxed, mostly from a learned potential's proposal. Each element's binding energies are tied to one measured line, so the functionals' agreement on their size shows little, and it's their changes between members that test them. The runs have a frozen core, and on our test molecules r²SCAN's 2p shifts of Al, Si, P and S were on average 6 to 7% larger than all-electron PySCF's, by up to 0.6 eV, and some metals' were off by as large a share or more. A small shift whose initial- and final-state parts nearly cancel can be off by a larger one. A member with unlike atoms of an element gives the sort that its note names. Unless the quantity names an element, that atom can be of another element from one member to the next, as the one that binds comes first. Outside metals each face has its own zero, its vacuum level, so a change of binding energy between faces includes that of their potentials, and spectra wouldn't show it as it stands. Members can differ in their site and coverage, and their own records have the known errors."], "members": [{"member": "SiH(NMe₂)₃", "note": "2p3/2 of Si in C4H13N2Si, bonded to H and 2 N, and to Si of the surface; its sort is unchecked against measurements", "r²SCAN": 104.94, "HSE06": 104.98, "PBEsol": 104.9}, {"member": "SiMe₃(NMe₂)", "note": "2p3/2 of Si in C3H9Si, bonded to 3 C, and to Si of the surface; its sort is unchecked against measurements", "r²SCAN": 104.46, "HSE06": 104.48, "PBEsol": 104.49}], "agreement": {"margin": 0.1, "all methods": {"on_each_member's_sign": {"agree": 2, "disagree": 0}, "on_each_pair's_order": {"agree": 1, "disagree": 0}}, "HSE06 against r²SCAN": {"on_each_member's_sign": {"agree": 2, "disagree": 0}, "on_each_pair's_order": {"agree": 1, "disagree": 0}, "mean_difference": 0.03, "mean_absolute_difference_as_percent_of_the_mean_size": 0.0, "mean_absolute_difference_in_changes_between_members_as_percent_of_their_mean_size": 4.2}, "PBEsol against r²SCAN": {"on_each_member's_sign": {"agree": 2, "disagree": 0}, "on_each_pair's_order": {"agree": 1, "disagree": 0}, "mean_difference": -0.005, "mean_absolute_difference_as_percent_of_the_mean_size": 0.0, "mean_absolute_difference_in_changes_between_members_as_percent_of_their_mean_size": 14.6}}}, {"quantity": "C 1s binding energy from the clean face's vacuum level, in eV", "methods_and_checks": ["Plane-wave PAW DFT in VASP 6.6.1, as the difference of total energies with and without a core hole, corrected on a surface for the hole's periodic images. Each functional takes the same structure, which r²SCAN+rVV10 in our DFT code relaxed, mostly from a learned potential's proposal. Each element's binding energies are tied to one measured line, so the functionals' agreement on their size shows little, and it's their changes between members that test them. The runs have a frozen core, and on our test molecules r²SCAN's 2p shifts of Al, Si, P and S were on average 6 to 7% larger than all-electron PySCF's, by up to 0.6 eV, and some metals' were off by as large a share or more. A small shift whose initial- and final-state parts nearly cancel can be off by a larger one. A member with unlike atoms of an element gives the sort that its note names. Unless the quantity names an element, that atom can be of another element from one member to the next, as the one that binds comes first. Outside metals each face has its own zero, its vacuum level, so a change of binding energy between faces includes that of their potentials, and spectra wouldn't show it as it stands. Members can differ in their site and coverage, and their own records have the known errors."], "members": [{"member": "SiH(NMe₂)₃", "note": "1s of C in C4H13N2Si, bonded to 3 H and N; its sort is unchecked against measurements", "r²SCAN": 290.41, "HSE06": 290.41, "PBEsol": 290.36}, {"member": "SiMe₃(NMe₂)", "note": "1s of C in C3H9Si, bonded to 3 H and Si; its sort is unchecked against measurements", "r²SCAN": 288.74, "HSE06": 288.75, "PBEsol": 288.76}], "agreement": {"margin": 0.1, "all methods": {"on_each_member's_sign": {"agree": 2, "disagree": 0}, "on_each_pair's_order": {"agree": 1, "disagree": 0}}, "HSE06 against r²SCAN": {"on_each_member's_sign": {"agree": 2, "disagree": 0}, "on_each_pair's_order": {"agree": 1, "disagree": 0}, "mean_difference": 0.005, "mean_absolute_difference_as_percent_of_the_mean_size": 0.0, "mean_absolute_difference_in_changes_between_members_as_percent_of_their_mean_size": 0.6}, "PBEsol against r²SCAN": {"on_each_member's_sign": {"agree": 2, "disagree": 0}, "on_each_pair's_order": {"agree": 1, "disagree": 0}, "mean_difference": -0.015, "mean_absolute_difference_as_percent_of_the_mean_size": 0.0, "mean_absolute_difference_in_changes_between_members_as_percent_of_their_mean_size": 4.2}}}, {"quantity": "shift from the substrate's own line, of a surface atom that the species has changed, in eV", "methods_and_checks": ["Plane-wave PAW DFT in VASP 6.6.1, as the difference of total energies with and without a core hole, corrected on a surface for the hole's periodic images. Each functional takes the same structure, which r²SCAN+rVV10 in our DFT code relaxed, mostly from a learned potential's proposal. Each element's binding energies are tied to one measured line, so the functionals' agreement on their size shows little, and it's their changes between members that test them. The runs have a frozen core, and on our test molecules r²SCAN's 2p shifts of Al, Si, P and S were on average 6 to 7% larger than all-electron PySCF's, by up to 0.6 eV, and some metals' were off by as large a share or more. A small shift whose initial- and final-state parts nearly cancel can be off by a larger one. A member with unlike atoms of an element gives the sort that its note names. Unless the quantity names an element, that atom can be of another element from one member to the next, as the one that binds comes first. Outside metals each face has its own zero, its vacuum level, so a change of binding energy between faces includes that of their potentials, and spectra wouldn't show it as it stands. Members can differ in their site and coverage, and their own records have the known errors."], "members": [{"member": "SiH(NMe₂)₃", "note": "2p3/2 of surface Si bonded to Si and 2 Ge, and to Si of the species; its sort is unchecked against measurements", "r²SCAN": -0.11, "HSE06": -0.07, "PBEsol": -0.09}, {"member": "SiMe₃(NMe₂)", "note": "2p3/2 of surface Si bonded to 3 Ge, and to Si of the species; its sort is unchecked against measurements", "r²SCAN": -0.13, "HSE06": -0.12, "PBEsol": -0.12}], "agreement": {"margin": 0.1, "all methods": {"on_each_member's_sign": {"agree": 1, "disagree": 0, "too_close_to_tell": 1}, "on_each_pair's_order": {"agree": 0, "disagree": 0, "too_close_to_tell": 1}}, "HSE06 against r²SCAN": {"on_each_member's_sign": {"agree": 1, "disagree": 0, "too_close_to_tell": 1}, "on_each_pair's_order": {"agree": 0, "disagree": 0, "too_close_to_tell": 1}, "mean_difference": 0.025, "mean_absolute_difference_as_percent_of_the_mean_size": 20.8, "mean_absolute_difference_in_changes_between_members_as_percent_of_their_mean_size": null}, "PBEsol against r²SCAN": {"on_each_member's_sign": {"agree": 1, "disagree": 0, "too_close_to_tell": 1}, "on_each_pair's_order": {"agree": 0, "disagree": 0, "too_close_to_tell": 1}, "mean_difference": 0.015, "mean_absolute_difference_as_percent_of_the_mean_size": 12.5, "mean_absolute_difference_in_changes_between_members_as_percent_of_their_mean_size": null}}}]}